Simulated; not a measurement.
{"formula": "TaSb3O8", "space_group": "Pc", "property": "Pockels effect", "method": {"name": "r²SCAN perturbation theory for χ⁽²⁾, the Raman tensors, the Born charges and the vibrations at Γ, in a clamped cell at 0 K and at low optical frequency", "program": "The DFT code, with our own scripts for combining those by Veithen, Gonze and Ghosez's formula", "known_error": "In our tests on ten bulk crystals with gaps over 1.5 eV in r²SCAN, a main entry was typically 16% from the measured one and 0.6 to 1.3 times it, but three or four times off against films of AlN and GaN, and other entries were rougher."}, "notes": ["r is in Voigt's notation, with x along a, y along b and z normal to both. Symmetry gives the entries that aren't listed, and all change sign in the inverted crystal.", "Each largest value is over all polarisations of the light and directions of the field. The field's sense, which isn't given, is the one that makes r positive, and its parts' signs follow that.", "A field E changes the refractive index n by −n³rE/2.", "The electrons' and the ions' parts are given for the six largest entries only.", "The values leave out spin–orbit coupling.", "The remaining notes are on the crystal's structure and ground state.", "The gap in r²SCAN is typically 20 to 30% too narrow, by our tests."], "structure": {"cell": {"a": 4.896, "b": 5.506, "c": 12.825, "beta": 112.31}, "sites": [["Ta", "2a", 0, 0.1194, 0], ["Sb", "2a", 0.2938, 0.2239, 0.7512], ["Sb", "2a", 0.5074, 0.381, 0.5032], ["Sb", "2a", 0.7044, 0.2715, 0.2521], ["O", "2a", 0.1712, 0.3921, 0.9554], ["O", "2a", 0.2373, 0.1096, 0.4521], ["O", "2a", 0.3241, 0.0977, 0.1602], ["O", "2a", 0.4965, 0.4011, 0.6617], ["O", "2a", 0.5094, 0.4302, 0.3482], ["O", "2a", 0.6852, 0.0706, 0.8498], ["O", "2a", 0.7634, 0.3321, 0.0568], ["O", "2a", 0.8492, 0.1673, 0.5596]], "relaxed_in": "r²SCAN", "starting_structure": "a calculated one from the Materials Project"}, "values": {"largest_r_pm_per_V": 5.5, "largest_n3r_pm_per_V": 58.1, "largest_n3r_over_the_permittivity_along_the_field_pm_per_V": 1.67, "of_the_largest_r": {"light_polarised": "at θ = 60° from z and φ = 0° from x", "field": "at θ = 16° from z and φ = 0° from x", "electrons_part_pm_per_V": 0.29, "ions_part_pm_per_V": 5.21, "clamped_permittivity_along_the_field": 60.5, "vibrations_that_give_most": [{"frequency_cm-1": 53, "part_pm_per_V": 3.83, "kinetic_energy": "71% on Sb, 16% on O and 13% on Ta"}, {"frequency_cm-1": 387, "part_pm_per_V": 1.04, "kinetic_energy": "85% on O and 12% on Sb"}, {"frequency_cm-1": 143, "part_pm_per_V": 0.99, "kinetic_energy": "39% on O, 36% on Sb and 25% on Ta"}]}, "of_the_largest_n3r_over_the_permittivity": {"light_polarised": "at θ = 48° from z and φ = 117° from x", "field": "at θ = 77° from z and φ = 53° from x", "refractive_index": 2.263, "r_pm_per_V": 3.47, "electrons_part_pm_per_V": 0.25, "ions_part_pm_per_V": 3.22, "clamped_permittivity_along_the_field": 24.0, "vibrations_that_give_most": [{"frequency_cm-1": 310, "part_pm_per_V": 0.65, "kinetic_energy": "67% on O and 25% on Sb"}]}, "r_pm_per_V": {"r23": -4.04, "r13": 3.42, "r53": 3.35, "r42": -2.64, "r51": 1.6, "r62": 1.15, "r31": -0.7, "r33": -0.68, "r11": 0.36, "r21": 0.22}, "electrons_parts_pm_per_V": {"r23": -0.38, "r13": -0.04, "r53": 0.27, "r42": -0.39, "r51": -0.03, "r62": 0.12}, "ions_parts_pm_per_V": {"r23": -3.66, "r13": 3.46, "r53": 3.08, "r42": -2.25, "r51": 1.63, "r62": 1.03}, "refractive_indices_for_light_polarised": {"at θ = 87° from z and φ = 180° from x": 2.163, "at θ = 3° from z and φ = 0° from x": 2.269, "along b": 2.291}}, "ground_state": {"method": "r²SCAN", "program": "dft", "energy_above_hull_meV_per_atom": 0, "magnetic_order": "none"}, "notes_on_the_results": {"notes": ["The electrons' response keeps r²SCAN's own gap, which is about 3.1 eV on its k-mesh, though a mesh can miss the band edges. The cell is clamped, as above its acoustic resonances, so the part that a piezoelectric strain adds is left out.", "The product n³r is largest for about the same light and field as r.", "The remaining notes are on the crystal's structure and ground state.", "An estimate puts this formula's other structure higher. It rests on a stored DFT result in the DFT code's r²SCAN+D4, shifted by a fit to the scale of the DFT code's r²SCAN. Only the shift depends on a structure that a learned potential relaxed."]}, "run_times": {"this_property": ["r²SCAN DFPT Raman tensors and χ⁽²⁾ with their ground state (24 atoms, 24 k-points, 40-point k-mesh for the density and further k-points of its own for the field's response): 4.0 min on 16 vCPUs (Intel Xeon).", "r²SCAN DFPT Γ-point phonons, permittivity and Born charges with their ground state (24 atoms, 32 k-points, further k-points of its own for the field's response): 95 s on 16 vCPUs (Intel Xeon).", "Together these used 89 vCPU-minutes."]}}